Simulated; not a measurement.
{"formula": "Ga4AsP3", "space_group": "P-43m", "property": "point defect", "of": {"defect": "P on As's site"}, "method": {"name": "r²SCAN supercell at one k-point, searched from several starting structures in PBEsol, corrected for its size, and set against HSE06's band edges", "program": "VASP 6.6.1, with our DFT code for the band edges and the permittivity, and pydefect 0.10.1 for the correction", "known_error": "This sort of defect wasn't checked systematically, but donors' levels deeper than 0.1 eV were 0.4 eV from measured ones on average, and anion vacancies' 0.6 eV; formation energies were 0.5 eV off for Schottky and Frenkel pairs, nearly all in halides, and a like calculation of neutral oxygen vacancies was 0.8 eV off."}, "notes": ["An electron that might trap itself beside it wasn't sought. Only the nearest neighbours are listed, so longer bonds may be left out.", "The remaining notes are on the crystal's structure and ground state.", "The gap in r²SCAN is typically 20 to 30% too narrow, by our tests."], "caution": "Some of these results are doubtful; see the notes after them.", "values": {"host_band_gap_eV": 1.94, "stable_charges": [0], "transition_levels": [], "formation_energy_with_fermi_level_at_valence_band_top_eV": {"0": -0.01}, "formation_energy_with_fermi_level_in_mid_gap_eV": -0.01, "growth_for_these_energies": {"favours_the_defect": "most", "chemical_potentials_from_elements_at_0_K_eV": {"P": -0.14, "As": 0.0}, "in_equilibrium_with": ["the phases into which the crystal would decompose, in its place", "solid GaP from the Materials Project"]}}, "structure": {"cell": {"a": 5.505}, "sites": [["Ga", "4e", 0.2542, 0.2542, 0.2542], ["As", "1a", 0, 0, 0], ["P", "3c", 0, 0.5, 0.5]], "relaxed_in": "r²SCAN", "starting_structure": "an ordered model of a disordered alloy, made by putting other elements into a structure from the Materials Project or the Crystallography Open Database and relaxing it with the learned potential PET-OMat"}, "ground_state": {"method": "r²SCAN", "program": "our DFT code", "energy_above_hull_meV_per_atom": 6, "magnetic_order": "none"}, "notes_on_the_results": {"notes": ["Charges from +2 to −2 were calculated, in a supercell of 48 atoms whose images lie 9.5 Å apart. There, at one mean-value k-point, away from Γ, VASP relaxed 13 defect structures with PBEsol, and then, with r²SCAN, the best at each charge that the defect held. A relaxation stops, often at its first step in the second functional, once it is predicted to gain under 4 meV more in the first or 8 meV in the second, and that gain is counted. One that runs out of steps may have up to 50 meV left. The size correction (after Kumagai and Oba) uses a static permittivity of 11.8.", "Aligned by the mean electrostatic potential, HSE06's valence-band top lies 0.23 eV below r²SCAN's, and its conduction-band bottom 0.14 eV above r²SCAN's, whose gap is 1.58 eV with the supercell's settings. Unless it is said below, a deep level stays put while those edges move, so its depth changes by that edge's shift.", "The defect is neutral at every Fermi level, with no level in the gap.", "At a charge of 0, it has 4 Ga at 2.36 Å, where As had 4 Ga at 2.42 Å.", "These energies put the crystal 6 meV per atom above its competing phases of other formulas, which is within the functional's error, so it is taken as level with them, which narrows the chemical potentials' range or fixes them.", "With the Fermi level at the valence-band top, the formation energy is 2.19 eV at a charge of +2. By these runs that charge is never stable, and in a larger cell the defect may not keep it.", "When neutral it costs about nothing, so it mixes freely with the host."]}, "run_times": {"this_property": ["Our DFT code, r²SCAN single point (8 atoms, 54 k-points): 8 s on 4 vCPUs (AMD EPYC).", "Our DFT code, HSE06 single point with band energies (8 atoms, 54 k-points, bands at 1 k-point): 14 s on 16 vCPUs (AMD EPYC).", "Our DFT code, r²SCAN single point with band energies (8 atoms, 108 k-points, bands at 4 k-points): 9 s on 4 vCPUs (AMD EPYC).", "Our DFT code, r²SCAN DFPT Γ-point phonons, permittivity and Born charges with their ground state (8 atoms, 5×5×5 k-mesh, 7×7×7 k-mesh for the density and further k-points of its own for the field's response): 32 s on 16 vCPUs (AMD EPYC).", "pydefect, finite-size charge corrections, 13 runs: 2 to 3 s each on 4 vCPUs (AMD EPYC), summing to 27 s.", "Its runs, timed or not, include those on the perfect crystal, and any on an element, but not those behind its hull of competing phases."]}}